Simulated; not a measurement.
{"formula": "C18H15ClN2O2", "space_group": "P-1", "property": "effective masses", "method": {"name": "r²SCAN+rVV10 without spin–orbit coupling or phonons, as the bare bands' conductivity masses, averaged over each edge's carriers at 300 K", "program": "The DFT code and BoltzTraP2 26.3.1"}, "notes": ["A carrier's mass is the harmonic mean over directions.", "The distance to the next band is the least at one k-point, among the states within 0.1 eV of the edge.", "A density-of-states mass gives the effective density of states at 300 K, and can lie under the conductivity mass where a band isn't parabolic.", "Values are capped at 50 mₑ. A heavier mass is only rough, and the interpolation's noise can make it far too light.", "Coordinates of k are in the reciprocal axes of the conventional cell.", "The remaining notes are on the crystal's structure and ground state.", "In a crystal of molecules, the gap in r²SCAN+rVV10 was typically 35 to 45% narrower than by G₀W₀ in our tests."], "structure": {"cell": {"a": 8.586, "b": 9.1, "c": 9.711, "alpha": 86.42, "beta": 72.4, "gamma": 88.18}, "sites": [["C", "2i", -0.0089, 0.2491, 0.0377], ["C", "2i", 0.0215, 0.653, 0.8426], ["C", "2i", 0.054, 0.5603, 0.2581], ["C", "2i", 0.0821, 0.4556, 0.6223], ["C", "2i", 0.089, 0.4602, 0.1489], ["C", "2i", 0.1589, 0.669, 0.721], ["C", "2i", 0.1664, 0.125, 0.8276], ["C", "2i", 0.1855, 0.5739, 0.6104], ["C", "2i", 0.1845, 0.986, 0.3468], ["C", "2i", 0.1964, 0.0399, 0.2074], ["C", "2i", 0.259, 0.0596, 0.431], ["C", "2i", 0.2809, 0.1695, 0.151], ["C", "2i", 0.2944, 0.2226, 0.9962], ["C", "2i", 0.3423, 0.3852, 0.9617], ["C", "2i", 0.3466, 0.1867, 0.3741], ["C", "2i", 0.3499, 0.1359, 0.7564], ["C", "2i", 0.3573, 0.2423, 0.2344], ["C", "2i", 0.4147, 0.1267, 0.8863], ["H", "2i", 0.107, 0.3796, 0.5364], ["H", "2i", 0.0925, 0.1754, 0.7634], ["H", "2i", 0.1384, 0.6492, 0.2484], ["H", "2i", 0.1177, 0.8858, 0.3906], ["H", "2i", 0.1299, 0.0106, 0.8576], ["H", "2i", 0.1425, 0.9796, 0.1406], ["H", "2i", 0.2439, 0.7562, 0.7156], ["H", "2i", 0.249, 0.0167, 0.5399], ["H", "2i", 0.2654, 0.592, 0.0126], ["H", "2i", 0.3797, 0.2417, 0.6959], ["H", "2i", 0.3998, 0.0481, 0.6836], ["H", "2i", 0.4062, 0.2446, 0.4382], ["H", "2i", 0.4075, 0.0134, 0.9316], ["H", "2i", 0.4235, 0.3435, 0.193], ["H", "2i", 0.4609, 0.8347, 0.1371], ["O", "2i", 0.1336, 0.7896, 0.9894], ["O", "2i", 0.4701, 0.4243, 0.8725], ["N", "2i", 0.141, 0.2057, 0.959], ["N", "2i", 0.2305, 0.485, 0.0332], ["Cl", "2i", 0.3441, 0.6027, 0.4518]], "relaxed_in": "r²SCAN+rVV10", "starting_structure": "a measured one from the Crystallography Open Database"}, "values": {"electron_mass_mₑ": 9.4, "electron_masses_by_direction_mₑ": {"at 12° from c": 4.4, "at 15° from the normal to the ac plane": 12, "at 10° from the normal to the bc plane": "over 50"}, "electron_density_of_states_mass_mₑ": 7.1, "effective_density_of_conduction_states_at_300_K_per_cm3": 4.7e+20, "conduction_bottom_at": "zone-boundary point k = (0, 0, 0.5)", "distance_to_the_next_conduction_band_eV": 0.07, "hole_mass_mₑ": 6.8, "hole_masses_by_direction_mₑ": {"at 7° from the normal to the bc plane": 3.1, "at 6° from [011]": 10, "at 8° from [01−1]": "over 50"}, "hole_density_of_states_mass_mₑ": 8.2, "effective_density_of_valence_states_at_300_K_per_cm3": 5.9e+20, "valence_top_at": "zone-boundary point k = (0, 0.5, 0.5)", "distance_to_the_next_valence_band_eV": 0.0}, "ground_state": {"method": "r²SCAN+rVV10", "program": "dft", "energy_above_hull_meV_per_atom": 215, "magnetic_order": "none"}, "notes_on_the_results": {"notes": ["Electrons, whose edge lies at the zone-boundary point k = (0, 0, 0.5): 4.42 mₑ at 12° from c, 12.3 at 15° from the normal to the ac plane and 93 at 10° from the normal to the bc plane, with a harmonic mean of 9.42. Their density-of-states mass, with all bands and valleys, is 7.07 mₑ. At the edge's own wavevector, the next band lies 0.23 eV higher. Among the states within 0.1 eV of the edge, that vertical distance falls to about 0.07 eV.", "Holes, whose edge lies at the zone-boundary point k = (0, 0.5, 0.5): 3.08 mₑ at 7° from the normal to the bc plane, 10.0 at 6° from [011] and 52 at 8° from [01−1], with a harmonic mean of 6.76. Their density-of-states mass, with all bands and valleys, is 8.20 mₑ. At the edge's own wavevector, the next band lies 0.21 eV lower. Among the states within 0.1 eV of the edge, that vertical distance falls to zero.", "The remaining notes are on the crystal's structure and ground state.", "Its volume ends 7% smaller than in the measured structure from which it began. The calculation leaves out thermal and zero-point expansion."], "on_the_method": {"known_error": "We have no test on crystals of molecules or on bands as narrow as its electrons' and holes', whose masses depend strongly on the functional, and whose real carriers often hop as small polarons."}}, "run_times": {"this_property": ["r²SCAN+rVV10 single point with band energies, 5 runs (76 atoms, 3×3×3 k-mesh): from 16 s (bands at 42 k-points) to 2.7 min (bands at 320 k-points) on 16 vCPUs, summing to 7.1 min.", "BoltzTraP2, band interpolation and Boltzmann transport (76 atoms, 7 bands, 435 irreducible k-points): 4 s on 4 vCPUs (Intel Xeon).", "Together these used 1.9 vCPU-hours."]}}